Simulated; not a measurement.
{"formula": "Ag2Ni2PtO6", "space_group": "C2/m", "property": "Bader charges", "method": {"name": "r²SCAN+U (U = 2.4 eV on Ni), with Bader's analysis of the density", "program": "our DFT code", "known_error": "In our tests on over 100 crystals, our DFT code's and VASP's mean charges of an element differed by 0.01 e in the median, and by about 0.3 e at most, in perchlorates, where our DFT code's match a calculation with all the electrons."}, "notes": ["A Bader charge is not an oxidation state: in a salt it's usually smaller, and in an alloy it also counts how the atoms share the space.", "Our own script averages the atoms' charges, and gives any maximum of the density on a bond between two like atoms of a non-metal or metalloid to those atoms.", "Electrons between the atoms, as in an electride, count as an atom's unless the density has a maximum there.", "The values leave out spin–orbit coupling.", "The remaining notes are on the crystal's structure and ground state.", "r²SCAN+U can choose the wrong magnetic order, or give one to a crystal that really has none."], "caution": "The crystal's structure or ground state is in some doubt; see the notes after the results.", "values": {"mean_charges_e": {"Ag": 0.79, "Ni": 1.35, "Pt": 1.65, "O": -0.99}, "mean_basin_volumes_Å3": {"Ag": 17.3, "Ni": 7.9, "Pt": 12.5, "O": 11.3}}, "structure": {"cell": {"a": 5.251, "b": 8.896, "c": 5.892, "beta": 108.18}, "sites": [["Ag", "4g", 0, 0.3187, 0], ["Ni", "4h", 0, 0.3349, 0.5], ["Pt", "2c", 0, 0, 0.5], ["O", "4i", 0.3924, 0, 0.6967], ["O", "8j", 0.112, 0.1664, 0.3219]], "relaxed_in": "r²SCAN+U (U = 2.4 eV on Ni)", "starting_structure": "a calculated one from the Alexandria database"}, "ground_state": {"method": "r²SCAN+U", "program": "our DFT code", "energy_above_hull_meV_per_atom": 81, "magnetic_order": "ferromagnetic"}, "notes_on_the_results": {"notes": ["The remaining notes are on the crystal's structure and ground state.", "The crystal comes out as a metal with its U, which suits insulators: a U favours moments, and an order of charges or orbitals that would open a gap can be missed."]}, "run_times": {"this_property": ["Our DFT code, r²SCAN+U single point with Bader charges (11 atoms, 672 k-points, spin-polarised): 62 s on 16 vCPUs (AMD EPYC)."]}}